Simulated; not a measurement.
{"formula": "Zr4AgAuC2", "space_group": "Amm2", "property": "electric field gradients and quadrupole couplings", "method": {"name": "r²SCAN", "program": "dft", "known_error": "These runs use's own PAW data, which differ from the ground state's."}, "notes": ["The gradients are for atoms at rest. Vzz is the tensor's principal value of largest size. A coupling is the size of eQVzz/h, for the isotope's tabulated quadrupole moment Q (Stone, IAEA, INDC(NDS)-0833, 2021). A site's number counts its element's sites in the structure's order.", "Spin–orbit coupling is left out, which can move the gradients at and beside Au. In our tests it moved some heavy elements' by next to nothing, and Bi's in Bi₂Se₃ by over half."], "structure": {"cell": {"a": 4.699, "b": 3.279, "c": 17.376}, "sites": [["Zr", "2a", 0, 0, 0], ["Zr", "2a", 0, 0, 0.1835], ["Zr", "2b", 0.5, 0, 0.3929], ["Zr", "2b", 0.5, 0, 0.5779], ["Ag", "2a", 0, 0, 0.8326], ["Au", "2b", 0.5, 0, 0.7457], ["C", "2a", 0, 0, 0.5922], ["C", "2b", 0.5, 0, 0.9843]], "relaxed_in": "r²SCAN", "starting_structure": "a calculated one from the Open Quantum Materials Database"}, "values": {"sites": {"Zr1": {"Vzz_1e21_V_per_m2": -5.22, "asymmetry": 0.15, "isotope": "91Zr", "quadrupole_coupling_size_MHz": 22.2, "highest_NQR_line_MHz": 6.64}, "Zr2": {"Vzz_1e21_V_per_m2": 6.99, "asymmetry": 0.5, "isotope": "91Zr", "quadrupole_coupling_size_MHz": 29.8, "highest_NQR_line_MHz": 8.55}, "Zr3": {"Vzz_1e21_V_per_m2": 9.12, "asymmetry": 0.21, "isotope": "91Zr", "quadrupole_coupling_size_MHz": 38.8, "highest_NQR_line_MHz": 11.5}, "Zr4": {"Vzz_1e21_V_per_m2": -5.76, "asymmetry": 0.47, "isotope": "91Zr", "quadrupole_coupling_size_MHz": 24.5, "highest_NQR_line_MHz": 7.07}, "Ag": {"Vzz_1e21_V_per_m2": 6.78, "asymmetry": 0.61}, "Au": {"Vzz_1e21_V_per_m2": 18.2, "asymmetry": 0.4, "Vzz_axis": "along b", "isotope": "197Au", "quadrupole_coupling_size_MHz": 240, "highest_NQR_line_MHz": 123}, "C1": {"Vzz_1e21_V_per_m2": 0.54, "asymmetry": 0.07}, "C2": {"Vzz_1e21_V_per_m2": 0.55, "asymmetry": 0.45}}}, "ground_state": {"method": "r²SCAN", "program": "dft", "energy_above_hull_meV_per_atom": 17, "magnetic_order": "none"}, "notes_on_the_results": {"notes": ["By Löwdin's projections in the DFT code, Au's d orbitals hold 9.60 electrons, and dxy + dx²−y² − (dxz + dyz)/2 − dz² is −0.05, with z along the axis of Vzz. These counts move charge from anions to cations, so they compare only between sites with like neighbours, and to about 0.03 electron. A positive imbalance makes Vzz more positive, but uneven p orbitals, which aren't counted, often outweigh it.", "The gradient at Au is less sure than the known error says. Those of linear gold(I) were 11 to 38% too small, and those of square-planar gold(III) up to 1.9 mm/s off, most of all where the measured one is near zero.", "At Zr1, Zr2, Zr3, Zr4, Ag, C1 and C2, a coarser mesh of k-points may change the gradient by up to a quarter, or by 0.04 × 10²¹ V/m² where it is small."]}, "run_times": {"this_property": ["r²SCAN single point with electric field gradients (8 atoms, 3,000 k-points): 2.6 min on 4 vCPUs (Intel Xeon).", "r²SCAN single point with electric field gradients on a coarser k-mesh as a check (8 atoms, 1,440 k-points): 89 s on 4 vCPUs (Intel Xeon).", "r²SCAN single point (8 atoms, 630 k-points): 49 s on 4 vCPUs (AMD EPYC).", "Together these used 20 vCPU-minutes."]}}